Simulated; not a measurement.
{"formula": "Zr2Ti5NbCo2", "space_group": "P4/mbm", "property": "electric field gradients and quadrupole couplings", "method": {"name": "r²SCAN", "program": "dft", "known_error": "In our tests on 74 crystals, 83 quadrupole couplings of various elements lay typically 10% from the measured ones, and within 25% four times in five, though small ones can be far off."}, "notes": ["The gradients are for atoms at rest. Vzz is the tensor's principal value of largest size. A coupling is the size of eQVzz/h, for the isotope's tabulated quadrupole moment Q (Stone, IAEA, INDC(NDS)-0833, 2021). A site's number counts its element's sites in the structure's order.", "The remaining notes are on the crystal's structure and ground state.", "r²SCAN puts the magnetic metals Cr, Fe and Co too low in energy beside many of their compounds, so one that has been made can seem unstable, most of all where that element is among its competing phases."], "caution": "Some of these results are doubtful; see the notes after them.", "values": {"sites": {"Zr": {"Vzz_1e21_V_per_m2": 7.96, "asymmetry": 0.3, "isotope": "91Zr", "quadrupole_coupling_size_MHz": 33.9, "highest_NQR_line_MHz": 9.98}, "Ti1": {"Vzz_1e21_V_per_m2": 3.31, "asymmetry": 0.83, "isotope": "49Ti", "quadrupole_coupling_size_MHz": 19.8, "highest_NQR_line_MHz": 3.92}, "Ti2": {"Vzz_1e21_V_per_m2": -1.99, "asymmetry": 0.73, "isotope": "49Ti", "quadrupole_coupling_size_MHz": 11.9, "highest_NQR_line_MHz": 2.4}, "Nb": {"Vzz_1e21_V_per_m2": -8.25, "asymmetry": 0.0, "Vzz_axis": "along c (towards a neighbouring Nb)", "isotope": "93Nb", "quadrupole_coupling_size_MHz": 63.9, "highest_NQR_line_MHz": 10.6}, "Co": {"Vzz_1e21_V_per_m2": 6.66, "asymmetry": 0.29, "isotope": "59Co", "quadrupole_coupling_size_MHz": 67.7, "highest_NQR_line_MHz": 14.4}}}, "structure": {"cell": {"a": 10.544, "c": 3.063}, "sites": [["Zr", "4g", 0.1772, 0.6772, 0], ["Ti", "2c", 0, 0.5, 0.5], ["Ti", "8j", 0.0621, 0.2109, 0.5], ["Nb", "2a", 0, 0, 0], ["Co", "4g", 0.3753, 0.8753, 0]], "relaxed_in": "r²SCAN", "starting_structure": "a calculated one from the Alexandria database"}, "ground_state": {"method": "r²SCAN", "program": "dft", "energy_above_hull_meV_per_atom": 72, "magnetic_order": "none"}, "notes_on_the_results": {"notes": ["By Löwdin's projections, Nb's d orbitals hold 4.73 electrons, and dxy + dx²−y² − (dxz + dyz)/2 − dz² is +0.05, with z along the axis of Vzz. These counts move charge from anions to cations, so they compare only between sites with like neighbours, and to about 0.03 electron. A positive imbalance makes Vzz more positive, but uneven p orbitals, which aren't counted, often outweigh it.", "At Zr, Ti1, Ti2 and Co, a coarser mesh of k-points may change the gradient by up to a quarter, or by 0.04 × 10²¹ V/m² where it is small.", "Where the asymmetry is near 1, Vzz's sign and axis say little."]}, "run_times": {"this_property": ["r²SCAN single point with electric field gradients, 2 runs (20 atoms): 31 s (256 k-points) and 34 s (550 k-points) on 16 vCPUs (Intel Xeon).", "r²SCAN single point (20 atoms, 256 k-points): 33 s on 16 vCPUs (Intel Xeon).", "Together these used 26 vCPU-minutes."]}}